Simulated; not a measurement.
{"formula": "Hf2PdP2", "space_group": "P6_3/mmc", "property": "relaxed structure and formation energy", "method": {"name": "r²SCAN", "program": "dft", "known_error": "On compounds other than oxides and halides in our tests, it missed measured formation enthalpies by 0.06 eV per atom and volumes by 1.6% on average. Its competing phases and elements may have used any of our builds. Put on one zero, their energies agreed within 0.13 meV per atom in nine of ten, but about one magnetic run in fifty ended in another state."}, "notes": ["A learned potential took the relaxation's first steps, and DFT finished it. No distortion of lower symmetry was looked for, except any that an order of spins or orbitals brings, so the crystal may be unstable against one.", "The values with spin–orbit coupling rest on a further run, with no atom moved. All the others leave it out.", "The hull is built from a list of measured and predicted phases of these elements, in the same method. Most of those were relaxed by a learned potential and then loosely by DFT, which in a few left the potential's cell as it was.", "In our tests the cohesive energies of 22 transition metals missed by 0.4 eV per atom on average, and a compound carries its elements' errors in proportion.", "The states at the Fermi level are averaged over about 0.1 eV.", "A label such as P1 counts that element's sites, in the structure's order.", "The formation energy is relative to hcp Hf, fcc Pd (ferromagnetic in r²SCAN, unlike the real metal; the moments lower that metal by about 10 meV per Pd atom) and black P (measured enthalpies usually start from red P or else from white P, which lies higher).", "Our list of phases has no other structure of this formula, so none was compared."], "structure": {"cell": {"a": 3.91, "c": 12.788}, "sites": [["Hf", "4f", "1/3", "2/3", 0.6036], ["Pd", "2b", 0, 0, 0.25], ["P", "2a", 0, 0, 0], ["P", "2c", "1/3", "2/3", 0.25]], "relaxed_in": "r²SCAN", "before_relaxation": {"source": "a calculated one from the Alexandria database", "space_group": "P6_3/mmc", "cell": {"a": 3.933, "c": 12.765}, "sites": [["Hf", "4f", "1/3", "2/3", 0.6038], ["Pd", "2b", 0, 0, 0.25], ["P", "2a", 0, 0, 0], ["P", "2c", "1/3", "2/3", 0.25]]}}, "values": {"formation_energy_eV_per_atom": -1.132, "energy_above_hull_meV_per_atom": 112, "cohesive_energy_eV_per_atom": 5.85, "band_gap_eV": 0.0, "states_at_fermi_level_per_eV_per_atom": 0.18, "unenhanced_sommerfeld_coefficient_mJ_per_K2_per_mol_of_atoms": 0.41, "density_g_per_cm3": 10.31, "volume_Å3_per_atom": 16.93, "magnetic_order": "none", "formation_energy_with_spin_orbit_eV_per_atom": -1.127, "band_gap_with_spin_orbit_eV": 0.0, "states_at_fermi_level_with_spin_orbit_per_eV_per_atom": 0.17, "dimensions_of_bonding": 3, "is_polar": false, "nearest_neighbours_Å": {"Pd–P": 2.26, "Hf–P": 2.62}, "neighbours": {"Hf": "6 P (3 at 2.62 and 3 at 2.93 Å), 3 Pd at 2.93 Å and 3 Hf at 3.48 Å [HfP₆ octahedron, uneven bonds, angles 84 to 97°]", "Pd": "3 P at 2.26 Å and 6 Hf at 2.93 Å [PdP₃ trigonal plane]", "P1": "6 Hf at 2.62 Å", "P2": "3 Pd at 2.26 Å and 6 Hf at 2.93 Å"}, "shortest_distances_of_other_pairs_Å": {"Pd–Pd": 3.91}, "lowest_mixture_of_other_formulas": [{"formula": "HfP", "space_group": "P6_3/mmc", "share_of_atoms": 0.72, "formation_energy_eV_per_atom": -1.437, "structure_is_from": "the Materials Project"}, {"formula": "HfPd5P", "space_group": "P4/mmm", "share_of_atoms": 0.28, "formation_energy_eV_per_atom": -0.747, "structure_is_from": "Alexandria"}], "energy_above_that_mixture_meV_per_atom": 112}, "notes_on_the_results": {"notes": ["Through its 6 P, Hf shares a face with 1 Hf, edges with 9 Hf and 3 Pd, and corners with 9 Hf (Hf–P–Hf 135 to 180°) and 3 Pd. Through its 3 P, Pd shares edges with 6 Hf, and corners with 6 Hf and 6 Pd (Pd–P–Pd 120°).", "No lower state came from starting with parallel spins.", "It has no gap, as the valence and conduction bands overlap, by at least 0.69 eV.", "With spin–orbit coupling it has no gap, as the valence and conduction bands overlap by at least 0.64 eV. Without it there is none, as they overlap by at least 0.69 eV. The two overlaps come from different k-points, so a change in them needn't all be the coupling's."]}, "run_times": {"relaxation_and_ground_state": ["The learned potential PET-MAD, first guess at the structure, which DFT may not use (10 atoms): 17 s on 4 vCPUs (AMD EPYC).", "r²SCAN single point, 5 runs (10 atoms): from 6 s (243 k-points, light settings) to 26 s (243 k-points, spin-polarised, light settings) on 4 vCPUs, summing to 77 s.", "r²SCAN relaxation (10 atoms, 300 k-points, 5 steps): 41 s on 4 vCPUs (Intel Xeon).", "r²SCAN single point with band energies, 2 runs (10 atoms, 300 k-points): 7 s (bands at 152 k-points) and 11 s (bands at 360 k-points) on 16 vCPUs.", "r²SCAN single point with band energies, 2 runs (10 atoms, 300 k-points): 13 s (bands at 12 k-points) and 26 s (bands at 47 k-points) on 4 vCPUs (Intel Xeon).", "r²SCAN single point with density of states (10 atoms, 192 k-points, 1,536-point k-mesh for the density of states): 24 s on 4 vCPUs (Intel Xeon).", "r²SCAN+SOC single point with density of states (10 atoms, 192 k-points, 1,536-point k-mesh for the density of states): 72 s on 16 vCPUs (Intel Xeon).", "r²SCAN+SOC single point with band energies (10 atoms, 192 k-points, bands at 11 k-points): 11 s on 16 vCPUs (AMD EPYC).", "Together these used 40 vCPU-minutes."]}}